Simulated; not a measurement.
{"formula": "Ti2GaC", "space_group": "P6_3/mmc", "property": "Raman spectrum", "method": {"name": "harmonic modes at Γ, from force constants by perturbation theory in r²SCAN", "program": "The DFT code, with our own scripts for the modes and their symmetries", "known_error": "In our tests on 8 metals, half of 23 measured Raman lines were met within 2.1%, but three were 13 to 15% off."}, "notes": ["The lines' areas aren't calculated.", "The k-points can move a metal's low modes far: in our tests a denser mesh raised one by half in one metal, and made a large imaginary one real in another."], "caution": "Some of these results are doubtful; see the notes after them.", "values": {"lines_allowed_by_symmetry": 4, "strongest_line_cm-1": null, "strongest_line_percent_of_area": null, "strongest_line_efficiency_1e-9_per_cm_per_sr": null, "total_efficiency_1e-9_per_cm_per_sr": null, "lines": [{"frequency_cm-1": 95, "symmetry": "E2g", "kinetic_energy_and_motion": "Ga 99%"}, {"frequency_cm-1": 262, "symmetry": "E2g", "kinetic_energy_and_motion": "Ti 99%"}, {"frequency_cm-1": 266, "symmetry": "E1g", "kinetic_energy_and_motion": "Ti 100%"}, {"frequency_cm-1": 370, "symmetry": "A1g", "kinetic_energy_and_motion": "Ti 100%"}], "optical_modes_by_where_symmetry_allows_them": {"Raman": "A1g + E1g + 2E2g", "infrared": "2A2u + 2E1u", "neither Raman nor infrared": "2B1g + 2B2u + 2E2u"}}, "structure": {"cell": {"a": 3.068, "c": 13.357}, "sites": [["Ti", "4f", "1/3", "2/3", 0.5855], ["Ga", "2c", "1/3", "2/3", 0.25], ["C", "2a", 0, 0, 0]], "relaxed_in": "r²SCAN", "starting_structure": "a calculated one from the Materials Project"}, "ground_state": {"method": "r²SCAN", "program": "dft", "energy_above_hull_meV_per_atom": 0, "magnetic_order": "none"}, "notes_on_the_results": {"notes": ["In r²SCAN the crystal has no gap, so any laser would be in resonance.", "A separate calculation of its harmonic spectrum, by frozen waves, found no imaginary mode at its own wavevectors."]}, "run_times": {"this_property": ["r²SCAN DFPT Γ-point phonons with their ground state (8 atoms, 1,024 k-points): 2.9 min on 16 vCPUs (AMD EPYC)."]}}